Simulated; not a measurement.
{"formula": "LiUO2(AsO4)", "space_group": "P-1", "property": "refractive index and optical absorption", "method": {"name": "r²SCAN by independent particles, moved to HSE06's gap, without excitons, local fields, phonons or spin–orbit coupling", "program": "dft", "known_error": "In our tests on 54 crystals with direct gaps over 1.2 eV, it missed the refractive index measured below the gap by 3% on average, while Abbe numbers were about a quarter too high, and absorption near the edge was often only half the measured."}, "notes": ["The onsets share the error of HSE06's gap.", "Coordinates of k are in the reciprocal axes of the conventional cell.", "The remaining notes are on the crystal's structure and ground state.", "Where empty 5f levels set the gap, that in r²SCAN can be far narrower than a hybrid functional's, and we haven't tested it against measurement.", "With spin–orbit coupling a gap in r²SCAN is usually too narrow, so it needn't be nearer the real one than the gap without."], "caution": "Some of these results are doubtful; see the notes after them.", "structure": {"cell": {"a": 5.13, "b": 10.116, "c": 11.156, "alpha": 65.22, "beta": 76.4, "gamma": 75.86}, "sites": [["Li", "2i", 0.0422, 0.4077, 0.208], ["Li", "2i", 0.0447, 0.8793, 0.267], ["U", "2i", -0.0017, 0.2212, 0.0198], ["U", "2i", 0.482, 0.2974, 0.4835], ["As", "2i", 0.432, 0.6071, 0.2301], ["As", "2i", 0.4337, 0.0837, 0.2832], ["O", "2i", 0.1573, 0.2726, 0.5878], ["O", "2i", 0.1894, 0.6826, 0.6168], ["O", "2i", 0.2157, 0.7583, 0.1514], ["O", "2i", 0.2259, 0.6192, 0.9646], ["O", "2i", 0.2275, 0.064, 0.0055], ["O", "2i", 0.2301, 0.2153, 0.1754], ["O", "2i", 0.2423, 0.9395, 0.7956], ["O", "2i", 0.2495, 0.3906, 0.8556], ["O", "2i", 0.3218, 0.4484, 0.2697], ["O", "2i", 0.3225, 0.9196, 0.3469], ["O", "2i", 0.4224, 0.1408, 0.4054], ["O", "2i", 0.4341, 0.5943, 0.3861]], "relaxed_in": "r²SCAN", "starting_structure": "a calculated one from the Materials Project"}, "values": {"refractive_index_at_long_wavelengths": 1.79, "electronic_permittivity": 3.21, "refractive_index_at_589_nm": 1.82, "refractive_index_at_589_nm_by_polarisation": {"at 38° from a": 1.79, "at 35° from b": 1.82, "at 52° from c": 1.86}, "birefringence_at_long_wavelengths": 0.074, "birefringence_at_589_nm": 0.07, "abbe_number": 38, "onset_of_direct_absorption_at_1_per_μm_eV": 4.71, "onset_above_band_gap_eV": 0.16, "onset_of_direct_absorption_at_10_per_μm_eV": 5.03, "direct_absorption_at_589_nm_per_μm": 0, "efficiency_of_an_ideal_solar_cell_0.5_μm_thick_by_direct_absorption_percent": 0.0}, "ground_state": {"method": "r²SCAN", "program": "dft", "energy_above_hull_meV_per_atom": 0, "magnetic_order": "none"}, "notes_on_the_results": {"notes": ["Every transition is moved up by 1.87 eV, which makes the least direct gap 4.55 eV, as in HSE06. That is also its band gap.", "The transition across r²SCAN's least direct gap, at the zone-boundary point k = (0.5, 0, 0.5), is forbidden or nearly so: its Kane energy 2|p|²/m is under 0.01 eV. No transition at that point up to 3.0 eV higher has a mean Kane energy of 1 eV.", "Some polarisation reaches 1 per μm at 4.61 eV, and at 4.88 eV all of them do, a spread of 0.27 eV. The first polarisation lies nearly perpendicular to the ac plane and the last nearly perpendicular to the bc plane, 87° apart. In between, the strongest absorption falls back to 1.5 per μm, at 4.70 eV.", "Up to 12 eV, the mean ε₂, smoothed by 0.1 eV, has peaks of 1.7 at 5.9 eV and 3.6 at 9.7 eV.", "With an empty 5f shell, the real absorption can begin far under HSE06's gap. UO₃'s begins about 1 eV under it (Wei et al., Chem. Sci. 16, 6744, 2025), and uranyl salts absorb from 2.5 eV (Skrodzki et al., Sci. Rep. 8, 11629, 2018), though our HSE06 gives UO₂F₂ a gap of 5.0 eV. If p, d or f levels of uranium form a band edge, spin–orbit coupling mixes them, which can brighten a weak or forbidden transition, though not one that parity forbids, and can shrink the spread between polarisations. r²SCAN misplaces the f levels of uranium, so the transitions from or to them are unreliable.", "Spin–orbit coupling, which is left out, narrows the least direct gap by 0.27 eV, and may move the onsets by as much.", "A uranyl group also absorbs light from about 2.5 eV (Skrodzki et al., 2018, Sci. Rep. 8, 11629), by an excitation within the group, which a band gap leaves out.", "The remaining notes are on the crystal's structure and ground state.", "The ground state's band edges weren't searched for again with spin–orbit coupling, so its gap with that may be too wide."]}, "run_times": {"this_property": ["HSE06 single point with band energies (36 atoms, 24 k-points, bands at 4 k-points): 6.4 min on 32 vCPUs (AMD EPYC).", "r²SCAN single point with independent-particle optics (36 atoms, 36 k-points, 18-point k-mesh for the optics, 292 bands, k·p interpolation between the k-points): 67 s on 16 vCPUs (AMD EPYC).", "r²SCAN single point with independent-particle optics (36 atoms, 36 k-points, 1 k-point for the optics, 105 empty bands): 39 s on 16 vCPUs (AMD EPYC).", "Together these used 3.9 vCPU-hours."]}}